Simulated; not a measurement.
{"film": "amorphous Hf₂Si₂O₅N₂", "guest": "Co", "method": "Plane-wave PAW DFT in our DFT code, at Γ, in fixed periodic cells with one added atom of the guest. Many starts were proposed by a learned potential, and r²SCAN found every structure here, with a cutoff of 330 eV, coarse grids and a held total spin. Energies are single points at those structures, with a free spin and the program's search for lower electronic states, in r²SCAN, r²SCAN+rVV10 and PBEsol at 570 eV, and in HSE06 and DD-PBE0 at 510 eV. (The cutoffs are smooth, and the program's warnings quote their upper ends, 10% higher.) Another method may prefer another site, spin or path than r²SCAN's. DD-PBE0 is PBE0 with 1/ε∞ of exact exchange, here 0.27. A full shell with a wide gap was tested for a magnetic state only in r²SCAN. There is no spin–orbit coupling, and no thermal or zero-point term. A cell's highest filled and lowest empty Kohn–Sham levels are given where they lie at the guest, shifted for its images, which can put them outside the gap.", "cells": "The film is modelled by 6 periodic cells, with no surface, which were chosen from 12 for a low energy, a wide gap and few dangling bonds. First the learned potential PET-MAD-S 1.6 quenched them from the melt at a median rate of about 70 K/ps, with springs to keep hot anions from pairing. r²SCAN, in an earlier build of our DFT code, then aged each by keeping whichever of over 100 local disturbances lowered it, and r²SCAN+rVV10 relaxed it to zero stress. This record uses 2 of them.", "check_against_measurements": "We found no measured energy of solution or charge level to check these against. Ten ions' bonds in silica, two silicate glasses and As₂Se₃ were a mean of 3.7% from those in X-ray absorption, and mostly too long, which missed our mark of 3%. The measured ions have compensating charges nearby, which these lack, and six are in a glass of another composition.", "known_errors": "Cells scatter by a median 0.14 eV, and in 10 trials another seed's first search moved the stablest energy by a mean of 0.15 eV (each about 6% of a typical one), and at worst by 0.65 eV. In cells four times as large, 9 energies at charge +1 moved by a mean of 0.02 eV (about 1%), 16 at +2 by 0.10 eV (2%), and 10 at higher charges by 0.25 eV (5%), and at worst by 0.53 eV. About a tenth of charged sites have a potential that is centred away from the guest, and can be further off. VASP's r²SCAN, at the same structures, differed from 21 energies of solution by a mean of 0.04 eV (1.5%). A search twice as hard found a site over 0.1 eV lower for 16 of 81 charges, and ended that much higher for 3. Real films have rarer and deeper sites, and other defects, than a few small cells do, and their density may differ.", "film_alone": {"atoms_in_a_cell": {"Hf": 20, "N": 20, "O": 50, "Si": 20}, "density_g_per_cm3": 6.31, "r²SCAN_permittivity_at_Γ_as_a_median_of_three_cells": {"static": 11.9, "optical": 3.76}, "gap_at_Γ_eV": {"r²SCAN": 3.48, "r²SCAN+rVV10": 3.44, "PBEsol": 3.03, "HSE06": 4.38, "DD-PBE0": 5.3}}, "definitions": "An energy of solution is that of moving one atom from its own crystal (ferromagnetic hcp Co, relaxed in each semilocal method on a dense mesh), or from the vacuum, to the lowest site found in a cell. Any electrons go to or from the middle of that method's gap. A real contact sets another Fermi level, and each eV higher adds the charge × 1 eV, so a negative energy needn't mean that the metal dissolves. A charge is the whole cell's, and needn't be the guest's oxidation state. Its images are corrected by Kumagai and Oba's scheme. Charges from −1 to +3 were tried. A learned potential relaxed over 100 starts in a cell, in its voids and its bonds, and at each charge r²SCAN relaxed the lowest few and some others. The guest replaces no atom, so a slow reaction with the film could end lower. A charge has values only if r²SCAN leaves no loose electron, hole or spin in the film in at least half of the cells, though the film's own bonds may take up or give a pair of electrons. A level under 0 or over the gap lies in a band. Two of the film's atoms count as bonded up to 0.33 Å over their covalent radii's sum, unless both are Si, Ge, B or P and they share two or more N, O or C neighbours. A bond is listed as broken or made only if their distance also changes by over 0.5 Å, and a metal's contacts with metals, Si or Ge aren't listed.", "stablest_charge_at_mid-gap": {"r²SCAN": "+2", "r²SCAN+rVV10": "+2", "PBEsol": "0", "HSE06": "+2", "DD-PBE0": "+2"}, "its_mean_energy_of_solution_eV": {"from_its_crystal": {"r²SCAN": 1.3, "r²SCAN+rVV10": 1.15, "PBEsol": 1.89}, "from_the_free_atom": {"r²SCAN": -3.33, "r²SCAN+rVV10": -3.75, "PBEsol": -3.93, "HSE06": -3.08, "DD-PBE0": -3.14}}, "references'_moments_μB": {"the_free_atom": 3.0, "an_atom_of_its_crystal": {"r²SCAN": 1.8, "r²SCAN+rVV10": 1.7, "PBEsol": 1.6}}, "mean_charge_levels_over_the_valence_edge_eV": {"r²SCAN": {"+3/+2": 0.05, "+2/+1": 1.84, "+1/0": 2.18, "0/−1": 2.59}, "r²SCAN+rVV10": {"+3/+2": 0.06, "+2/+1": 1.85, "+1/0": 2.19, "0/−1": 2.55}, "PBEsol": {"+3/+2": 0.14, "+2/0": 1.38, "0/−1": 2.21}, "HSE06": {"+3/+2": 0.27, "+2/+1": 2.68, "+1/0": 3.12, "0/−1": 3.39}, "DD-PBE0": {"+3/+2": 0.7, "+2/+1": 3.21, "+1/0": 3.66, "0/−1": 3.9}}, "methods_agree_on": {"the_stablest_charge": false, "the_sign_from_its_crystal": true, "the_sign_from_the_free_atom": true}, "by_charge": {"0": {"mean_from_its_crystal_eV": {"r²SCAN": 1.84, "r²SCAN+rVV10": 1.75, "PBEsol": 1.89}, "mean_from_the_free_atom_eV": {"r²SCAN": -2.79, "r²SCAN+rVV10": -3.14, "PBEsol": -3.93, "HSE06": -1.66, "DD-PBE0": -1.57}, "r²SCAN_lowest_sites": {"cell 1": {"film's_bonds_changed": {"broken": {"Si–N": 1}}, "neighbours_Å": "N 1.93, N 1.99, O 2.06, Si 2.13", "guest's_Bader_charge_e": 0.29, "cell's_moment_μB": 1.0, "guest's_Hirshfeld_moment_μB": 1.02, "highest_filled_level": {"over_the_film's_valence_edge_eV": 1.75, "share_on_the_guest": 0.76}}, "cell 2": {"from_its_crystal_eV": 1.73, "film's_bonds_changed": {"broken": {"Hf–O": 1}}, "neighbours_Å": "N 1.93, N 2.05, O 2.09, Hf 2.54, Hf 2.60", "guest's_Bader_charge_e": 0.21, "cell's_moment_μB": 1.0, "guest's_Hirshfeld_moment_μB": 1.39, "highest_filled_level": {"over_the_film's_valence_edge_eV": 0.97, "share_on_the_guest": 0.68}, "lowest_empty_level": {"over_the_film's_valence_edge_eV": 2.53, "share_on_the_guest": 0.28}}}}, "+1": {"mean_from_its_crystal_eV": {"r²SCAN": 1.4, "r²SCAN+rVV10": 1.28, "PBEsol": 2.14}, "mean_from_the_free_atom_eV": {"r²SCAN": -3.23, "r²SCAN+rVV10": -3.61, "PBEsol": -3.68, "HSE06": -2.59, "DD-PBE0": -2.58}, "r²SCAN_lowest_sites": {"cell 1": {"charge_correction_in_that_eV": 0.17, "film's_bonds_changed": "none", "neighbours_Å": "O 2.07, O 2.08, N 2.08, O 2.38", "guest's_Bader_charge_e": 0.84, "cell's_moment_μB": 2.0, "guest's_Hirshfeld_moment_μB": 1.96, "highest_filled_level": {"over_the_film's_valence_edge_eV": 1.36, "share_on_the_guest": 0.86}}, "cell 2": {"from_its_crystal_eV": 1.33, "charge_correction_in_that_eV": 0.19, "film's_bonds_changed": {"broken": {"Si–O": 1}, "made": {"Hf–O": 2, "Si–O": 1}}, "neighbours_Å": "N 1.94, O 2.00, O 2.10", "guest's_Bader_charge_e": 0.73, "cell's_moment_μB": 2.0, "guest's_Hirshfeld_moment_μB": 1.89, "highest_filled_level": {"over_the_film's_valence_edge_eV": 1.09, "share_on_the_guest": 0.87}}}}, "+2": {"mean_from_its_crystal_eV": {"r²SCAN": 1.3, "r²SCAN+rVV10": 1.15, "PBEsol": 2.16}, "mean_from_the_free_atom_eV": {"r²SCAN": -3.33, "r²SCAN+rVV10": -3.75, "PBEsol": -3.66, "HSE06": -3.08, "DD-PBE0": -3.14}, "r²SCAN_lowest_sites": {"cell 1": {"charge_correction_in_that_eV": 0.44, "film's_bonds_changed": {"broken": {"Hf–O": 2, "Hf–N": 1}, "made": {"Hf–O": 4}}, "neighbours_Å": "O 2.00, N 2.01, O 2.02, N 2.09", "guest's_Bader_charge_e": 1.28, "cell's_moment_μB": 3.0, "guest's_Hirshfeld_moment_μB": 2.6, "highest_filled_level": {"over_the_film's_valence_edge_eV": 0.05, "share_on_the_guest": 0.74}, "lowest_empty_level": {"over_the_film's_valence_edge_eV": 2.21, "share_on_the_guest": 0.81}}, "cell 2": {"from_its_crystal_eV": 1.35, "charge_correction_in_that_eV": 0.55, "film's_bonds_changed": {"broken": {"Hf–O": 1}}, "neighbours_Å": "O 1.98, O 2.05, O 2.11, O 2.14, N 2.22, O 2.42", "guest's_Bader_charge_e": 1.32, "cell's_moment_μB": 3.0, "guest's_Hirshfeld_moment_μB": 2.61, "highest_filled_level": {"over_the_film's_valence_edge_eV": -0.58, "share_on_the_guest": 0.53}, "lowest_empty_level": {"over_the_film's_valence_edge_eV": 1.54, "share_on_the_guest": 0.86}}}}, "+3": {"mean_from_its_crystal_eV": {"r²SCAN": 2.99, "r²SCAN+rVV10": 2.81, "PBEsol": 3.53}, "mean_from_the_free_atom_eV": {"r²SCAN": -1.64, "r²SCAN+rVV10": -2.09, "PBEsol": -2.29, "HSE06": -1.16, "DD-PBE0": -1.2}, "r²SCAN_lowest_sites": {"cell 1": {"charge_correction_in_that_eV": 0.82, "film's_bonds_changed": {"broken": {"Hf–O": 2, "Hf–N": 1}, "made": {"Hf–O": 4, "Hf–N": 1}}, "neighbours_Å": "O 2.01, O 2.01, N 2.02, N 2.09", "guest's_Bader_charge_e": 1.28, "cell's_moment_μB": 2.0, "guest's_Hirshfeld_moment_μB": 2.61, "highest_filled_level": {"over_the_film's_valence_edge_eV": -0.13, "share_on_the_guest": 0.75}}, "cell 2": {"from_its_crystal_eV": 3.08, "charge_correction_in_that_eV": 1.09, "film's_bonds_changed": {"broken": {"Si–O": 1}, "made": {"Si–O": 1}}, "guest's_Bader_charge_e": 1.46, "cell's_moment_μB": 0.0, "guest's_Hirshfeld_moment_μB": 0.01, "lowest_empty_level": {"over_the_film's_valence_edge_eV": 0.83, "share_on_the_guest": 0.69}}}}}, "doubts": ["Some of these results are doubtful; see the notes after them."], "notes_on_the_results": {"doubts": ["At charge 0 in cell 2, the program questions the state or energy in PBEsol (changed_orbitals).", "At charge +3 in cell 1, in r²SCAN, r²SCAN+rVV10, PBEsol and HSE06, a hole lies in the film, or in a new bond between its anions.", "At charge +3 in cell 1, in DD-PBE0, much of the spin lies in the film, away from the guest.", "At charge +3, the cells' sites rank quite differently in PBEsol and DD-PBE0 than in r²SCAN, so the mean there is probably too high, and its levels unsure."]}, "run_times": ["the guest's starting places, by geometry alone, 2 runs: 11 s each on 4 vCPUs (Intel Xeon).", "relaxations with a learned potential, and not DFT, 20 runs (111 atoms): 4 to 26 s each on one shared H100.", "relaxations at each charge, in r²SCAN at the searches' cutoff, in our DFT code, 2 runs (111 atoms): 358 to 426 s each on one H100.", "single points in r²SCAN, then r²SCAN+rVV10, then PBEsol, with the search for lower states, in our DFT code, 12 runs (110 to 111 atoms): 100 to 1,270 s each on 8 vCPUs (AMD EPYC, AMD EPYC 9755).", "single points in HSE06, then DD-PBE0, with the search for lower states, in our DFT code, 2 runs (110 atoms): 17 to 23 s each on one H200.", "single points in HSE06, then DD-PBE0, with the search for lower states, in our DFT code, 10 runs (111 atoms): 36 to 131 s each on one H100.", "relaxations of the film with the guest taken out, in r²SCAN at the searches' cutoff, in our DFT code, 2 runs (110 atoms): 499 to 686 s each on 4 vCPUs (AMD EPYC 9755).", "single points in r²SCAN, with the search for lower states, in our DFT code, 2 runs (110 atoms): 115 to 200 s each on 8 vCPUs (AMD EPYC 9755).", "the free atom in r²SCAN, in our DFT code (1 atoms): 367 s on 8 vCPUs (AMD EPYC).", "the free atom in r²SCAN+rVV10, in our DFT code (1 atoms): 169 s on 8 vCPUs (AMD EPYC).", "the free atom in PBEsol, in our DFT code (1 atoms): 37 s on 8 vCPUs (AMD EPYC).", "the free atom in HSE06, in our DFT code (1 atoms): 197 s on 8 vCPUs (AMD EPYC).", "the free atom in DD-PBE0, in our DFT code (1 atoms): 160 s on 8 vCPUs (AMD EPYC).", "the guest's own crystal, relaxed in r²SCAN, in our DFT code (2 atoms): 24 s on 8 vCPUs (AMD EPYC).", "the guest's own crystal, relaxed in r²SCAN+rVV10, in our DFT code (2 atoms): 17 s on 8 vCPUs (AMD EPYC).", "the guest's own crystal, relaxed in PBEsol, in our DFT code (2 atoms): 10 s on 8 vCPUs (AMD EPYC)."]}